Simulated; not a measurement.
{"formula": "CdBeTe2", "space_group": "I-42d", "property": "point defect", "of": {"defect": "Te vacancy"}, "method": {"name": "DD-RSH-CAM supercell at one k-point, with the atoms held where r²SCAN+rVV10 left them after a search in PBEsol, and corrected for its size", "program": "VASP 6.6.1, with our DFT code for the band gap and the permittivities, and pydefect 0.10.1 for the correction", "known_error": "Seven anion vacancies' levels were 0.2 eV from measured ones on average."}, "notes": ["Charges from +2 to −4 were calculated, in a supercell of 48 atoms whose images lie 11.4 Å apart. There, at one mean-value k-point, away from Γ, VASP relaxed 20 defect structures with PBEsol, and then, with r²SCAN+rVV10, the best at each charge that the defect held. A relaxation stops, often at its first step in the second functional, once it is predicted to gain under 4 meV more in the first or 8 meV in the second, and that gain is counted. One that runs out of steps may have up to 50 meV left. The size correction (after Kumagai and Oba) uses a static permittivity of 9.6 to 10.0 by axis.", "VASP then ran DD-RSH-CAM on seven of the defect's structures and on the perfect cell, with the atoms held. Those are the states that were stable in r²SCAN or might become so, and the hybrid hasn't tested any other charge. The valence-band top is the perfect cell's highest level, moved by r²SCAN's step from its k-point to the true top, and the gap of 3.0 eV is DD-RSH-CAM's by our DFT code. These values leave out spin–orbit coupling, which narrows the ground state's gap by 0.26 eV. DD-RSH-CAM's share of exact exchange falls from 100% at short range to 14% at long range, which is the inverse of the crystal's electronic permittivity, and is half way between at 0.4 Å.", "Only the nearest neighbours are listed, so longer bonds may be left out.", "The remaining notes are on the crystal's structure and ground state.", "The gap in r²SCAN+rVV10 is typically 20 to 30% too narrow, by our tests.", "With spin–orbit coupling a gap in r²SCAN+rVV10 is usually too narrow, so it needn't be nearer the real one than the gap without."], "caution": "Some of these results are doubtful; see the notes after them.", "structure": {"cell": {"a": 6.141, "c": 11.774}, "sites": [["Cd", "4a", 0, 0, 0], ["Be", "4b", 0, 0, 0.5], ["Te", "8d", 0.3002, 0.25, 0.125]], "relaxed_in": "r²SCAN+rVV10", "starting_structure": "a calculated one from the Alexandria database"}, "values": {"host_band_gap_eV": 3.01, "stable_charges": [2, 0, -2], "further_charges_may_be_stable": true, "transition_levels": [{"charges": "+2/0", "above_valence_band_eV": 0.95, "below_conduction_band_eV": 2.06}, {"charges": "0/-2", "above_valence_band_eV": 2.33, "below_conduction_band_eV": 0.68}]}, "ground_state": {"method": "r²SCAN+rVV10", "program": "our DFT code", "energy_above_hull_meV_per_atom": 18, "magnetic_order": "none"}, "notes_on_the_results": {"notes": ["As the Fermi level rises through the gap, the defect's charge goes from +2 to 0, then −2. (+2/0) lies 0.95 eV above the valence-band top and 2.06 eV below the conduction-band bottom. It takes more than one electron at once (negative U), and there the charge +1 lies 0.31 eV higher. (0/−2) lies 2.33 eV above the valence-band top and 0.68 eV below the conduction-band bottom. It takes more than one electron at once (negative U), and there the charge −1 lies 0.10 eV higher.", "Counting from the valence-band top, the study from r²SCAN+rVV10's energies, in HSE06's gap of 2.7 eV, has (+2/0) at 0.64 eV; (0/−2) at 2.02 eV. That puts (+2/0) 2.10 eV and (0/−2) 0.71 eV below HSE06's conduction-band bottom.", "At a charge of +2, its 2 nearest Be (at first 2.46 Å away) move about 0.6 Å outwards, and its 2 nearest Cd (at first 2.81 Å away) move about 0.55 Å outwards. At a charge of 0, its 2 nearest Be (at first 2.46 Å away) move about 0.5 Å outwards, and its 2 nearest Cd (at first 2.81 Å away) move about 0.8 Å inwards. At a charge of −2, one Cd atom nearby moves 2.0 Å towards the site, and then has 1 Be at 2.45 Å and 1 Cd at 2.88 Å, while one other Cd atom moves 1.4 Å towards the site.", "The study in r²SCAN has these doubts, which the hybrid hasn't tested. With the Fermi level at the conduction-band bottom, Cd on Te's site and a distant vacancy of Cd together cost 0.9 eV less, so there this vacancy may turn into such a pair."]}, "run_times": {"this_property": ["Our DFT code, r²SCAN DFPT permittivity and Born charges with their ground state (8 atoms, 75 k-points, further k-points of its own for the field's response): 21 s on 16 vCPUs (AMD EPYC).", "Our DFT code, RPA@r²SCAN dielectric matrix at one q-point with its ground state (8 atoms, 4 k-points, 926 empty bands, 150 eV screening cutoff): 20 s on 16 vCPUs (AMD EPYC).", "Our DFT code, DD-RSH-CAM single point (8 atoms, 75 k-points): 44 s on 16 vCPUs (AMD EPYC).", "Our DFT code, DD-RSH-CAM's screened stand-in single point with band energies (8 atoms, 75 k-points, bands at 3 k-points): 1.7 min on 16 vCPUs (AMD EPYC).", "Our DFT code, r²SCAN single point, 2 runs (8 atoms): 7 s (75 k-points) and 13 s (200 k-points) on 4 vCPUs (AMD EPYC).", "Our DFT code, r²SCAN single point with band energies, 3 runs (8 atoms, 75 k-points): from 10 s (bands at 9 k-points) to 19 s (bands at 49 k-points) on 4 vCPUs (AMD EPYC), summing to 39 s.", "Our DFT code, HSE06 single point with band energies (8 atoms, 75 k-points, bands at 3 k-points): 84 s on 16 vCPUs (AMD EPYC).", "Our DFT code, r²SCAN single point with band energies (8 atoms, 5×5×5 k-mesh, bands at 4 k-points): 8 s on 4 vCPUs (AMD EPYC).", "Our DFT code, r²SCAN DFPT Γ-point phonons, permittivity and Born charges with their ground state (8 atoms, 75 k-points, further k-points of its own for the field's response): 38 s on 16 vCPUs (AMD EPYC).", "pydefect, finite-size charge corrections, 28 runs: 2 to 3 s each on 4 vCPUs, summing to 57 s.", "Its runs, timed or not, include those on the perfect crystal, and the semilocal search for the defect's structures."]}}